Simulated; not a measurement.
{"formula": "Sc4GeSiN", "space_group": "Cmcm", "property": "orbital make-up of the electronic states", "method": {"name": "r²SCAN, with Löwdin's projections of the states", "program": "our DFT code", "known_error": "In our tests on 61 crystals, our DFT code and VASP agreed within 0.05 eV on a centre and 1 point on a share nine times in ten, but another choice of orbitals often changes a share by 10 to 60% of itself, and typically moves a centre by 0.1 eV, or by 0.3 for an early metal's d and 0.7 for a metal's p."}, "notes": ["Our DFT code projects the states on free atoms' orbitals, made orthogonal by Löwdin's method, and our own script averages over energy, so counts and shares are approximate.", "A shell's centre is the mean energy of the middle 80% of its filled states, over all its element's atoms, and its marks are the means around their 10% and 90% points. Its count includes its share of the bonds, so a formally empty shell has one too.", "What a shell has below the lowest energy that is counted, as in the 2s bands of N, O and F, is left out, so its count can be short.", "Energies are from the Fermi level, and states are counted down to −12 eV, or −17 for Ge 4s. A shell may have gaps between its marks, so its centre is a mean and needn't be a level. Weight in a distant band can pull a mark far out, and the centre too.", "Densities of states are of both spins, and are converged to about 5%, except beside narrow peaks and in dips. Those at the Fermi level are averaged over about 0.1 eV, so beside a steep edge they take in its tail.", "The rest of the states lies in shells that aren't named, such as most elements' outer s, or in no orbital, as between the atoms. Most metals' empty p shells aren't projected on, so their neighbours' counts and shares take in part of that weight.", "The d shell of Sc is wide enough to take in part of the neighbours' states, so its weight in the filled states and at the Fermi level can be too high."], "caution": "The crystal's structure or ground state is in some doubt; see the notes after the results.", "structure": {"cell": {"a": 5.976, "b": 14.241, "c": 5.975}, "sites": [["Sc", "4c", 0, 0.0845, 0.25], ["Sc", "4c", 0, 0.4144, 0.25], ["Sc", "8d", 0.25, 0.25, 0], ["Ge", "4c", 0, 0.6093, 0.25], ["Si", "4c", 0, 0.8894, 0.25], ["N", "4c", 0, 0.2509, 0.25]], "relaxed_in": "r²SCAN", "starting_structure": "a calculated one from the Alexandria database"}, "values": {"filled_shells": {"Sc 3d": {"electrons_per_atom": 1.7, "centre_eV": -2.68, "lower_mark_eV": -6.2, "upper_mark_eV": -0.4}, "Ge 4s": {"electrons_per_atom": 1.5, "centre_eV": -8.84, "lower_mark_eV": -9.3, "upper_mark_eV": -6.9}, "Ge 4p": {"electrons_per_atom": 3.5, "centre_eV": -2.48, "lower_mark_eV": -4.0, "upper_mark_eV": -1.5}, "Si 3p": {"electrons_per_atom": 3.5, "centre_eV": -2.44, "lower_mark_eV": -3.9, "upper_mark_eV": -1.5}, "N 2p": {"electrons_per_atom": 4.2, "centre_eV": -4.68, "lower_mark_eV": -5.6, "upper_mark_eV": -3.3}}, "states_at_the_fermi_level_per_eV_per_atom": 0.7, "mean_states_per_eV_per_atom_in_ranges_from_the_fermi_level": {"−1.5 to 0 eV": 0.22, "−0.3 to 0 eV": 0.45, "0 to 0.3 eV": 0.84, "0 to 1.5 eV": 0.86}, "shares_at_the_fermi_level_percent": {"Sc 3d": 88, "Si 3p": 3, "Ge 4p": 2, "N 2p": 1, "the rest": 6}, "states_at_the_fermi_level_per_eV_per_atom_of_its_element": {"Sc 3d": 1.07, "Ge 4s": 0.008, "Ge 4p": 0.12, "Si 3p": 0.13, "N 2p": 0.053}}, "ground_state": {"method": "r²SCAN", "program": "our DFT code", "energy_above_hull_meV_per_atom": 83, "magnetic_order": "ferromagnetic", "kind_of_order_is_decided_in_this_method": false}, "notes_on_the_results": {"notes": ["Within 1.5 eV of the Fermi level the density of states, per eV and atom and averaged over about 0.1 eV, is highest (1.45) at +1.45 eV. Within 1.5 eV of the Fermi level it is lowest (0.033) at −0.50 eV.", "The remaining notes are on the crystal's structure and ground state.", "The magnetic order is undecided, since the lowest states are too close to rank with confidence. DFT often gives a metal weak moments that the real one lacks, so this one's may not be real."]}, "run_times": {"this_property": ["Our DFT code, r²SCAN single point with density of states (14 atoms, 294 k-points, 1,584-point k-mesh for the density of states, spin-polarised): 2.1 min on 16 vCPUs (Intel Xeon)."]}}